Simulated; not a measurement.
{"formula": "MgPd3", "space_group": "I4/mmm", "property": "surface energy and work function", "of": {"face": "(0 0 1)", "terminations": ["2 Pd, with MgPd at 1.96 Å beneath it as cut", "MgPd, with 2 Pd at 1.98 Å beneath it as cut"]}, "method": {"name": "r²SCAN on a slab", "program": "dft", "known_error": "In our r²SCAN tests, work functions were 0.2 eV too low on average and up to 0.7 (37 faces of 16 crystals), and five elements' mean surface energies within 21% of measurement; compounds' are untested."}, "notes": ["The surface stress is rough: in our test on one face of a metal, it went from 0.8 to 1.9 N/m with the mesh and the thickness.", "The cut breaks 25.9 Mg–Pd (2.76 Å) and 25.9 Pd–Pd (2.79 Å) bonds per nm², for the two new faces together.", "The slab's two sides differ, so its energy and stress are their means, and any pair of numbers is in the order of the terminations.", "The slab is bare and stoichiometric. A learned potential (PET-OMat) chose its cut and starting positions, from which r²SCAN relaxed it, with its middle held. A reconstruction may have been missed, and no other thickness was tried."], "structure": {"cell": {"a": 3.93, "c": 15.742}, "sites": [["Mg", "4e", 0, 0, 0.1234], ["Pd", "4c", 0, 0.5, 0], ["Pd", "4d", 0, 0.5, 0.25], ["Pd", "4e", 0, 0, 0.3746]], "relaxed_in": "r²SCAN", "starting_structure": "a calculated one from the Materials Project", "slab": {"atoms": 16, "thickness_A": 15.7, "surface_cell": {"a": 3.93, "b": 3.93, "gamma": 90.0}}}, "values": {"mean_surface_energy_J_per_m2": 1.6, "work_function_eV": [4.99, 4.26], "mean_tensile_surface_stress_averaged_over_directions_N_per_m": 1.8, "outer_atoms_move_out_from_slab_middle_A": [{"Pd": -0.04}, {"Pd": -0.05, "Mg": -0.02}]}, "ground_state": {"method": "r²SCAN", "program": "dft", "energy_above_hull_meV_per_atom": 0, "magnetic_order": "none"}, "notes_on_the_results": {"notes": ["Another cut of this face gives 1.6 J/m², as the mean of its two sides."]}, "run_times": {"this_property": ["The learned potential PET-OMat, first guess at the structure, which DFT may not use (8 atoms): 10 s on 4 vCPUs (AMD EPYC).", "The learned potential PET-OMat, screening and relaxations of candidate slabs, 3 runs (at most 112 atoms): from 37 s (1 face) to 1.8 min (14 faces) on 16 vCPUs, summing to 3.0 min.", "r²SCAN relaxation in a fixed cell, 5 runs (cell with vacuum): from 15 s (16 atoms, 100 k-points, 5 steps) to 78 s (48 atoms, 25 k-points, 4 steps) on 16 vCPUs (AMD EPYC), summing to 3.7 min.", "r²SCAN single point, 5 runs: from 50 s (8 atoms, 1,740 k-points) to 94 s (24 atoms, 98 k-points, cell with vacuum) on 16 vCPUs (AMD EPYC), summing to 6.3 min.", "r²SCAN single point, 4 runs: from 52 s (16 atoms, 196 k-points, cell with vacuum) to 1.8 min (8 atoms, 1,666 k-points) on 4 vCPUs (AMD EPYC), summing to 4.6 min.", "Together these used 3.8 vCPU-hours.", "These runs were for 5 cuts of its faces together."]}}